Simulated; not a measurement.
{"formula": "Sc3Mg2In", "space_group": "P-3m1", "property": "surface energy and work function", "of": {"face": "(0 0 0 1)", "terminations": ["half a plane of Mg, with Sc at 0.96 Å beneath it as cut", "half a plane of Mg, with Sc at 1.10 Å beneath it as cut"]}, "method": {"name": "r²SCAN on a slab", "program": "dft", "known_error": "In our r²SCAN tests on four faces of Fe and Ni, work functions were 0.25 to 1.0 eV too low, and Fe's mean surface energy matched measurement; other magnets' are untested."}, "notes": ["The slab was started in the crystal's magnetic order, and no other was tried at the face.", "The surface stress is rough: in our test on one face of a metal, it went from 0.8 to 1.9 N/m with the mesh and the thickness.", "The cut leaves half of one plane on each side, and a face that ends in a whole plane can have very different values.", "The slab's two sides differ, so its energy and stress are their means, and any pair of numbers is in the order of the terminations.", "The slab is bare and stoichiometric. A learned potential (PET-OMat) chose its cut and starting positions, from which r²SCAN relaxed it, with its middle held. A reconstruction may have been missed, and no other thickness was tried."], "caution": "Some of these results are doubtful; see the notes after them.", "structure": {"cell": {"a": 5.041, "c": 6.185}, "sites": [["Sc", "1a", 0, 0, 0], ["Sc", "2d", "1/3", "2/3", 0.3343], ["Mg", "2d", "1/3", "2/3", 0.8443], ["In", "1b", 0, 0, 0.5]], "relaxed_in": "r²SCAN", "starting_structure": "a guess, made by putting other elements into another crystal's structure, and relaxing or resizing it with learned potentials", "slab": {"atoms": 24, "thickness_A": 12.4, "surface_cell": {"a": 5.01, "b": 8.78, "gamma": 90.0}}}, "values": {"mean_surface_energy_J_per_m2": 1.36, "work_function_eV": [3.33, 3.54], "mean_tensile_surface_stress_averaged_over_directions_N_per_m": 0.8, "outer_atoms_move_out_from_slab_middle_A": [{"Mg": -0.07}, {"Mg": -0.07}]}, "ground_state": {"method": "r²SCAN", "program": "dft", "energy_above_hull_meV_per_atom": 6, "magnetic_order": "antiferromagnetic", "kind_of_order_is_decided_in_this_method": false}, "notes_on_the_results": {"notes": ["Those differ slightly, which adds to the error of any difference between the runs, and can by itself fail a check.", "The cut breaks 22.7 Sc–Mg (3.03 to 3.15 Å), 13.6 Sc–Sc (3.55 to 3.61 Å), 6.8 Mg–In (3.58 to 3.65 Å), 6.8 Mg–Mg (3.47 to 3.52 Å) and 4.5 Sc–In (3.09 Å) bonds per nm², for the two new faces together.", "Another cut of this face gives 1.28 J/m², as the mean of its two sides.", "The remaining notes are on the crystal's structure and ground state.", "Learned potentials relaxed some other structures of this formula and put them higher, and DFT didn't calculate them, so one may still be lower.", "The magnetic order is undecided, since the lowest states are too close to rank with confidence. DFT often gives a metal weak moments that the real one lacks, so this one's may not be real.", "In its magnetic order, a distortion strains the crystal by up to 1.1%, which is averaged out in the structure that is given."]}, "run_times": {"this_property": ["The learned potential PET-OMat, first guess at the structure, which DFT may not use (12 atoms): 8 s on 4 vCPUs (Intel Xeon).", "The learned potential PET-OMat, screening and relaxations of candidate slabs, 4 runs (at most 96 atoms): from 28 s (1 face) to 2.4 min (14 faces) on 16 vCPUs, summing to 4.2 min.", "r²SCAN relaxation in a fixed cell, 3 runs (spin-polarised, cell with vacuum): from 72 s (24 atoms, 40 k-points, 5 steps) to 2.2 min (60 atoms, 16 k-points, 4 steps) on 16 vCPUs (AMD EPYC), summing to 4.8 min.", "r²SCAN single point, 7 runs (spin-polarised): from 50 s (12 atoms, 847 k-points) to 6.8 min (24 atoms, 77 k-points, cell with vacuum) on 16 vCPUs (AMD EPYC), summing to 17 min.", "r²SCAN relaxation in a fixed cell, with its SCF unconverged (24 atoms, 40 k-points, spin-polarised, cell with vacuum): 9.2 min on 16 vCPUs (AMD EPYC).", "r²SCAN relaxation in a fixed cell (24 atoms, 40 k-points, spin-polarised, cell with vacuum, 5 steps): 43 min on 32 vCPUs (Intel Xeon).", "Together these used 32 vCPU-hours.", "These runs were for 4 cuts of its faces together."]}}